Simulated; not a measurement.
{"formula": "Cs2K2CdSb2", "space_group": "R-3m", "property": "effective masses", "method": {"name": "r²SCAN+rVV10 without spin–orbit coupling or phonons, as the bare bands' conductivity masses, averaged over each edge's carriers at 300 K", "program": "The DFT code and BoltzTraP2 26.3.1", "known_error": "In our tests against HSE06 with spin–orbit coupling, r²SCAN's mean masses were 8% off for the electrons of 12 semiconductors and 13% off for the holes of nine, which were mostly too light."}, "notes": ["A carrier's mass is the harmonic mean over directions.", "The distance to the next band is the least at one k-point, among the states within 0.1 eV of the edge.", "Spin–orbit coupling on its heavy atoms can change the masses markedly.", "Coordinates of k are in the reciprocal axes of the conventional cell.", "The remaining notes are on the crystal's structure and ground state.", "Without spin–orbit coupling, a narrow gap in r²SCAN+rVV10 of a compound of Sb, Te, Hg or Tl can be too wide as well as too narrow."], "caution": "Some of these results are doubtful; see the notes after them.", "structure": {"cell": {"a": 6.138, "c": 31.842}, "sites": [["Cs", "6c", 0, 0, 0.2046], ["K", "6c", 0, 0, 0.3827], ["Cd", "3a", 0, 0, 0], ["Sb", "6c", 0, 0, 0.0831]], "relaxed_in": "r²SCAN+rVV10", "starting_structure": "a calculated one from the Open Quantum Materials Database"}, "values": {"electron_mass_mₑ": 0.29, "electron_masses_by_direction_mₑ": {"in the ab plane": 0.29, "along c": 0.3}, "electron_density_of_states_mass_mₑ": 0.28, "effective_density_of_conduction_states_at_300_K_per_cm3": 3.8e+18, "conduction_bottom_at": "Γ", "distance_to_the_next_conduction_band_eV": 1.3, "hole_mass_mₑ": 1.6, "hole_masses_by_direction_mₑ": {"in the ab plane": 1.9, "along c": 1.2}, "hole_density_of_states_mass_mₑ": 3.7, "effective_density_of_valence_states_at_300_K_per_cm3": 1.8e+20, "valence_top_at": "zone-boundary point k = (0.5, 0, 0.5)", "distance_to_the_next_valence_band_eV": 0.18}, "ground_state": {"method": "r²SCAN+rVV10", "program": "dft", "energy_above_hull_meV_per_atom": 32, "magnetic_order": "none"}, "notes_on_the_results": {"notes": ["With spin–orbit coupling the valence top is at Γ, so the holes' masses may differ from these."]}, "run_times": {"this_property": ["r²SCAN+rVV10 single point with band energies, 2 runs (7 atoms, 32 k-points): 13 s (bands at 16 k-points) and 17 s (bands at 28 k-points) on 4 vCPUs (Intel Xeon).", "r²SCAN+rVV10 single point with band energies, 4 runs (7 atoms, 32 k-points): from 6 s (bands at 108 k-points) to 21 s (bands at 320 k-points) on 16 vCPUs, summing to 50 s.", "BoltzTraP2, band interpolation and Boltzmann transport (7 atoms, 3 bands, 289 irreducible k-points): 8 s on 4 vCPUs (AMD EPYC).", "Together these used 16 vCPU-minutes."]}}